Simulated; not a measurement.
{"formula": "Tl2Ni(SeO4)2·6H2O", "space_group": "P2_1/c", "property": "electric field gradients and quadrupole couplings", "method": {"name": "r²SCAN+U (U = 2.4 eV on Ni)", "program": "our DFT code", "known_error": "In our tests on 74 crystals, none a known magnet or with a U, 83 quadrupole couplings lay typically 10% from the measured ones, but small ones can be far off, and in four salts with nearly degenerate d orbitals Fe's Mössbauer splittings were mostly 1.6 to 3 times too large."}, "notes": ["The gradients are for atoms at rest. Vzz is the tensor's principal value of largest size. A coupling is the size of eQVzz/h, for the isotope's tabulated quadrupole moment Q (Stone, IAEA, INDC(NDS)-0833, 2021). A site's number counts its element's sites in the structure's order.", "Spin–orbit coupling is left out, which can move the gradients at and beside Tl. In our tests it moved some heavy elements' by next to nothing, and Bi's in Bi₂Se₃ by over half.", "The gradient at Ni is less sure than the known error says. In our repeats of gradients over 0.3 × 10²¹ V/m² that passed our other checks, our DFT code's and VASP's sizes differed by over a quarter at 17 of 48 sites of Ni and 12 of 44 of Ir, against 4% of all others.", "We haven't compared a gradient at Tl with measurement, so the known error doesn't cover it.", "The gradients are those of the magnetic state, whose order, uneven filling of the orbitals or slight distortion can give a site a gradient or an asymmetry that the structure's symmetry forbids. Where it makes a site's atoms differ, the largest is given. An NQR line leaves out the hyperfine field of that order, which would split it.", "Our tests had no ²H. Where water or a CH₃, NH₃ or NH₄ group turns, a measured coupling is an average, and can be far smaller.", "The remaining notes are on the crystal's structure and ground state.", "In our tests on oxides of divalent Mn or Ni, the gap in r²SCAN with a U was mostly too narrow, by up to 1.8 eV.", "With spin–orbit coupling a gap in r²SCAN+U is usually too narrow, so it needn't be nearer the real one than the gap without.", "r²SCAN+U can choose the wrong magnetic order, or give one to a crystal that really has none."], "caution": "Some of these results are doubtful; see the notes after them.", "structure": {"cell": {"a": 6.3, "b": 12.506, "c": 9.263, "beta": 105.4}, "sites": [["Tl", "4e", 0.3485, 0.1554, 0.6386], ["Ni", "2a", 0, 0, 0], ["H", "4e", 0.0056, 0.1839, 0.8606], ["H", "4e", 0.0662, 0.5947, 0.7626], ["H", "4e", 0.0951, 0.1226, 0.2442], ["H", "4e", 0.3156, 0.0856, 0.2079], ["H", "4e", 0.3246, 0.6393, 0.5255], ["H", "4e", 0.3365, 0.5538, 0.4053], ["Se", "4e", 0.2649, 0.6337, 0.0899], ["O", "4e", 0.0314, 0.678, 0.1179], ["O", "4e", 0.0327, 0.1093, 0.8375], ["O", "4e", 0.1627, 0.1077, 0.1625], ["O", "4e", 0.2199, 0.5617, 0.9365], ["O", "4e", 0.296, 0.5635, 0.4996], ["O", "4e", 0.3962, 0.5577, 0.2317], ["O", "4e", 0.425, 0.7362, 0.0791]], "relaxed_in": "r²SCAN+U (U = 2.4 eV on Ni)", "starting_structure": "a calculated one from the Materials Project"}, "values": {"sites": {"Tl": {"Vzz_1e21_V_per_m2": -3.81, "asymmetry": 0.8}, "Ni": {"Vzz_1e21_V_per_m2": -2.53, "asymmetry": 0.3, "isotope": "61Ni", "quadrupole_coupling_size_MHz": 9.89, "highest_NQR_line_MHz": 5.02}, "H1": {"Vzz_1e21_V_per_m2": 3.31, "asymmetry": 0.1, "isotope": "2H", "quadrupole_coupling_size_MHz": 0.229, "highest_NQR_line_MHz": 0.177}, "H2": {"Vzz_1e21_V_per_m2": 3.13, "asymmetry": 0.12, "isotope": "2H", "quadrupole_coupling_size_MHz": 0.216, "highest_NQR_line_MHz": 0.169}, "H3": {"Vzz_1e21_V_per_m2": 3.44, "asymmetry": 0.11, "isotope": "2H", "quadrupole_coupling_size_MHz": 0.238, "highest_NQR_line_MHz": 0.185}, "H4": {"Vzz_1e21_V_per_m2": 3.33, "asymmetry": 0.12, "isotope": "2H", "quadrupole_coupling_size_MHz": 0.23, "highest_NQR_line_MHz": 0.179}, "H5": {"Vzz_1e21_V_per_m2": 3.27, "asymmetry": 0.13, "isotope": "2H", "quadrupole_coupling_size_MHz": 0.226, "highest_NQR_line_MHz": 0.177}, "H6": {"Vzz_1e21_V_per_m2": 3.39, "asymmetry": 0.12, "isotope": "2H", "quadrupole_coupling_size_MHz": 0.234, "highest_NQR_line_MHz": 0.183}, "Se": {"Vzz_1e21_V_per_m2": -1.57, "asymmetry": 0.61}, "O1": {"Vzz_1e21_V_per_m2": 16.9, "asymmetry": 0.05, "Vzz_axis": "towards a neighbouring Se", "isotope": "17O", "quadrupole_coupling_size_MHz": 10.5, "highest_NQR_line_MHz": 3.14}, "O2": {"Vzz_1e21_V_per_m2": -12.0, "asymmetry": 0.79, "Vzz_axis": "at 83° to the line to its nearest atom, an H", "isotope": "17O", "quadrupole_coupling_size_MHz": 7.43, "highest_NQR_line_MHz": 2.03}, "O3": {"Vzz_1e21_V_per_m2": -12.6, "asymmetry": 0.79, "Vzz_axis": "at 84° to the line to its nearest atom, an H", "isotope": "17O", "quadrupole_coupling_size_MHz": 7.81, "highest_NQR_line_MHz": 2.14}, "O4": {"Vzz_1e21_V_per_m2": 17.2, "asymmetry": 0.06, "Vzz_axis": "towards a neighbouring Se", "isotope": "17O", "quadrupole_coupling_size_MHz": 10.7, "highest_NQR_line_MHz": 3.19}, "O5": {"Vzz_1e21_V_per_m2": -13.1, "asymmetry": 0.67, "Vzz_axis": "at 83° to the line to its nearest atom, an H", "isotope": "17O", "quadrupole_coupling_size_MHz": 8.09, "highest_NQR_line_MHz": 2.26}, "O6": {"Vzz_1e21_V_per_m2": 16.8, "asymmetry": 0.04, "Vzz_axis": "towards a neighbouring Se", "isotope": "17O", "quadrupole_coupling_size_MHz": 10.4, "highest_NQR_line_MHz": 3.11}, "O7": {"Vzz_1e21_V_per_m2": 16.7, "asymmetry": 0.04, "Vzz_axis": "towards a neighbouring Se", "isotope": "17O", "quadrupole_coupling_size_MHz": 10.3, "highest_NQR_line_MHz": 3.1}}}, "ground_state": {"method": "r²SCAN+U", "program": "our DFT code", "energy_above_hull_meV_per_atom": 0, "magnetic_order": "ferromagnetic", "kind_of_order_is_decided_in_this_method": false}, "notes_on_the_results": {"notes": ["By Löwdin's projections, O1's p orbital along the axis of Vzz holds 1.37 electrons, and the two across it 1.80 each on average; O4's p orbital along the axis of Vzz holds 1.37 electrons, and the two across it 1.80 each on average; O6's p orbital along the axis of Vzz holds 1.37 electrons, and the two across it 1.79 each on average. These counts move charge from anions to cations, so they compare only between sites with like neighbours, and to about 0.03 electron. In our tests such counts followed large changes of a gradient, but not always those of about 10%.", "Where the asymmetry is near 1, Vzz's sign and axis say little.", "The remaining notes are on the crystal's structure and ground state.", "The magnetic order is undecided, since the lowest states are too close to rank with confidence.", "The gap depends on the order: in r²SCAN+U and on the same k-points, another state, with opposed spins and no net moment, has a gap that is 0.05 eV wider.", "The ground state's band edges weren't searched for again with spin–orbit coupling, so its gap with that may be too wide."]}, "run_times": {"this_property": ["Our DFT code, r²SCAN+U single point with electric field gradients (62 atoms, 63 k-points, spin-polarised): 90 s on 16 vCPUs (AMD EPYC).", "Our DFT code, r²SCAN+U single point (62 atoms, 63 k-points, spin-polarised): 2.3 min on 16 vCPUs (AMD EPYC).", "Together these used 61 vCPU-minutes."]}}